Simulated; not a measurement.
{"formula": "V6CoPd", "space_group": "Pm-3", "property": "magnetic ground state among collinear orders", "method": {"name": "r²SCAN", "program": "dft", "known_error": "On metals of V to Ni other than oxides and halides in our tests, it told rightly whether a magnet has a net moment or is an antiferromagnet in 82 of 96, made strong magnets' net moments 14% too large on average, and gave moments to 13 of 22 that have no magnetic order. Its competing phases and elements may have used any of our builds. Put on one zero, their energies agreed within 0.13 meV per atom in nine of ten, but about one magnetic run in fifty ended in another state."}, "notes": ["The moments are spins alone, and a site's is that within a sphere whose radius is about 0.4 of its atom's shortest bond.", "The polarisation is averaged over about 0.1 eV.", "Moments that are too large can reverse the polarisation's sign, as they do in iron.", "r²SCAN puts the magnetic metals Cr, Fe and Co too low in energy beside many of their compounds, so one that has been made can seem unstable, most of all where that element is among its competing phases.", "In our tests r²SCAN made most magnetic metals' net moments too large, a few by over half. A weak moment can be several times too large, and even a large one may not be real."], "caution": "Some of these results are doubtful; see the notes after them.", "values": {"magnetic_order": "ferromagnetic", "kind_of_order_is_decided_in_this_method": true, "net_moment_μB_per_formula_unit": 0.71, "magnetisation_T": 0.079, "site_moments_μB": {"Co": 0.96}, "spin_polarisation_at_fermi_level_percent": 24, "list_of_orders": [{"order": "parallel spins", "energy_meV_per_magnetic_atom": 0}, {"order": "spins opposed in 1/3 of the Co–Co pairs at 4.71 Å", "energy_meV_per_magnetic_atom": 10.0}, {"order": "spins opposed in all of the Co–Co pairs at 4.71 Å", "energy_meV_per_magnetic_atom": 16.0}, {"order": "no moments", "energy_meV_per_magnetic_atom": 23}]}, "structure": {"cell": {"a": 4.705}, "sites": [["V", "6f", 0.2437, 0, 0.5], ["Co", "1a", 0, 0, 0], ["Pd", "1b", 0.5, 0.5, 0.5]], "relaxed_in": "r²SCAN", "starting_structure": "a calculated one, made by putting other elements into a structure from the Materials Project or the Crystallography Open Database and relaxing it with the learned potential PET-OMat"}, "ground_state": {"method": "r²SCAN", "program": "dft", "energy_above_hull_meV_per_atom": 26}, "notes_on_the_results": {"notes": ["By their coarse meshes of k-points, the list's energies can be several meV off.", "This is the lowest state found from 14 collinear starts. The list's distances and energies, per Co, are from rougher runs with fewer k-points, on the structure relaxed from parallel spins. With the two compared states relaxed and with the full k-points, the best other state lies 11.2 meV per Co higher."]}}